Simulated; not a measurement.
{"property": "adsorption energy", "adsorbate": "O", "adsorbate_name": "oxygen atom", "adsorbate_formula": "O", "surface": "bare Au(111)", "series": ["Adsorption of single atoms on bare Au(111), changing the element", "Adsorption of OHx on bare Au(111), changing the number of H", "Adsorption of O on the close-packed faces of bare metals, changing the metal"], "definition": "The energy of the slab with one adsorbate, less those of the relaxed clean slab and the free adsorbate, so that a negative one means binding. It has no zero-point, thermal or spin–orbit term.", "method": "Plane-wave PAW DFT, with a dipole correction and Gaussian smearing of 0.2 eV, extrapolated to none. r²SCAN+rVV10 relaxed the slabs at a cutoff of 570 eV with a shifted 2×2 mesh, and their energies are single points with a shifted 4×4 mesh. rev-vdW-DF2, vdW-DF2 and RPBE each relaxed the lowest structure and its references again, with no search of its own (so a looser form may be lower in it) and with the slab scaled to its own lattice, at 510 eV (570 for vdW-DF2). The free adsorbate is in a box, at Γ with 0.01 eV of smearing. The DFT code's cutoffs are the middle of a smooth edge, and its single points have its search for lower electronic states. The slab's runs have no spin, and that with the adsorbate was tested for a magnetic state.", "slab": "The slab was cut from the bulk crystal, with 4 atomic layers. The lowest 2 are held at the bulk's places. Its cell has 64 Au, and one adsorbate on one side, which is 0.86 per nm².", "search": "The learned potential PET-MAD with D3 and another learned potential proposed poses from 128 starts and 8 further moves. DFT took a few steps in 2 trials, and went on to relax 2. The search didn't look for reactions with the surface or for sites beneath it, which may lie lower. Starts were put in contact, so a barrier may lie between the gas and a structure here.", "known_errors": "Against 21 measured energies of atoms, CH₃, CO and NO on late transition metals, most at a higher coverage than ours, r²SCAN+rVV10 failed our check. It missed them by 0.55 eV on average (23% of their mean), always binding too strongly, and changes between like cases by 0.14 eV (38%). The other methods' errors in the energies were 20% in rev-vdW-DF2, 8% in vdW-DF2 and 8% in RPBE. For CO and NO alone r²SCAN+rVV10's error was 51%, and it put CO on another site on 4 of 5 metals where it is measured on top. Against the RPA on its own structures, on Cu, Ru, Mo and TiN, r²SCAN+rVV10 bound molecules more strongly by 0.42 eV on average (44%, in 38 cases), and atoms and radicals by 0.45 eV (12%, in 17). rev-vdW-DF2 did so by 21% and 13%. In 70 random cases, two searches that were at least as thorough as this one differed by over 0.05 eV in five (by up to 1.2 eV, or about 50%), and in a sixth only one of them found a minimum with the molecule whole. So a lower structure is missed in a few per cent or more. In 25 cases, 1.3 to 2 times the area moved the energy by 0.02 eV on average (1%), and 0.19 at most. On ten metallic faces two more held layers moved CO's and O's energies by 0.06 eV on average (2%), and by 0.13 at most.", "notes": ["The slab lacks the real face's herringbone reconstruction."], "adsorption_energy_eV": {"r²SCAN+rVV10": -3.14, "rev-vdW-DF2": -3.39, "vdW-DF2": -3.15, "RPBE": -2.84}, "agreement": "The 4 functionals agree on the sign. They span 0.55 eV, or 18% of r²SCAN+rVV10's value.", "the_same_from_half_of_O2_eV": {"r²SCAN+rVV10": -0.31, "rev-vdW-DF2": -0.3, "vdW-DF2": -0.45, "RPBE": 0.06}, "in_r²SCAN+rVV10": {"geometry": {"about": "A bond here is a distance within 0.4 Å of the sum of two covalent radii, or 0.3 Å with H.", "binding": "It is bonded to 3 Au of the surface, in a hollow with no atom of the next layer beneath it.", "bonds_to_the_surface": {"adsorbate O to surface Au": {"ang": [2.12, 2.12, 2.13], "bond_index_ICOBI": [0.32, 0.32, 0.32]}}, "height_of_its_lowest_O_over_the_outermost_Au_ang": 1.07, "largest_move_in_the_slab_but_for_H_ang": {"Au": 0.21}, "shortest_distance_to_its_periodic_images_ang": 11.6}, "parts_of_the_energy_eV": {"straining_the_slab": 0.29, "joining_the_two_in_those_shapes": -3.43}, "rVV10's_term_within_the_whole_eV": -0.14, "bader_charges_e": {"net_on_the_adsorbate's_atoms": -0.82, "at_its_closest_bonds_before_and_after": {"surface Au": [-0.03, 0.18]}}, "work_function_clean_and_covered_eV": [5.26, 5.43], "d_band_centre_of_the_clean_site_from_the_fermi_level_eV": {"Au": -3.66}, "moments_muB": {"free_adsorbate": 2.0, "clean_slab": 0.0, "slab_with_the_adsorbate": 0.0, "of_which_on_the_adsorbate_by_hirshfeld": 0.0}, "vibrations": {"about": "Harmonic and unscaled. The slab is fixed. Modes against the surface are rough, and those under 100 cm⁻¹ aren't listed.", "adsorbed_per_cm": [353, 342, 330], "change_of_zero_point_energy_on_adsorption_eV": 0.06}, "other_relaxed_structures": [{"binding": "It is bonded to 3 Au of the surface, in a hollow with an atom of the next layer beneath it.", "closest_bonds": ["adsorbate O to surface Au, 2.12 Å", "adsorbate O to surface Au, 2.12 Å"], "energy_from_the_same_zero_eV": -2.83}], "structure": {"about": "In Å, from the slab's nearest atom, with z along the outward normal.", "cell_ang": [[11.597, 0.0, 0.0], [-5.799, 10.044, 0.0], [0.0, 0.0, 24.0]], "adsorbate": ["O 0.03 1.86 1.03"], "nearest_atoms_of_the_slab": ["Au 0.00 0.00 0.00", "Au 1.63 2.81 0.00", "Au -1.59 2.79 0.01", "Au 2.97 0.17 -0.11", "Au -2.93 0.16 -0.10", "Au 0.03 5.27 -0.10", "Au -1.39 1.02 -2.39", "Au 0.04 3.51 -2.39", "Au 1.48 1.02 -2.40", "Au 1.50 -2.37 -0.05"]}}, "as_the_other_functionals_relaxed_it": {"rev-vdW-DF2": {"lattice_longer_by_percent": 0.8, "bond_from_its_O_to_Au_ang": 2.14}, "vdW-DF2": {"lattice_longer_by_percent": 6.2, "bond_from_its_O_to_Au_ang": 2.19}, "RPBE": {"lattice_longer_by_percent": 2.4, "bond_from_its_O_to_Au_ang": 2.16}}, "orbital_levels_from_the_vacuum_eV": {"about": "An empty level within 1.2 eV of the vacuum is left out.", "r²SCAN+rVV10": {"free_adsorbate": {"highest_filled": -7.89, "lowest_empty": -5.43}}}, "runs_below": "They are those on the slab with its adsorbate, and any that ran out of memory. The references' had like inputs, and are left out with their warnings. The first steps were stopped after six on purpose, which the DFT code can call a failure.", "run_times": ["relaxations with a learned potential, and not DFT (65 atoms): 5 s on one shared H100.", "search for poses with the learned potential PET-MAD-S 1.6.0 and D3 (65 atoms): 332 s on 16 vCPUs (AMD EPYC).", "r²SCAN+rVV10 first steps from several poses in the DFT code (65 atoms): 361 s on 8 vCPUs (AMD EPYC).", "r²SCAN+rVV10 forces at displaced structures, for vibrations, in the DFT code (65 atoms): 460 s on 8 vCPUs (AMD EPYC).", "r²SCAN+rVV10 single point (65 atoms): 779 s on 32 vCPUs (AMD EPYC).", "r²SCAN+rVV10 single point (65 atoms): 325 s on 16 vCPUs (AMD EPYC).", "rev-vdW-DF2 relaxation (65 atoms): 96 s on 8 vCPUs (AMD EPYC).", "rev-vdW-DF2 single point (65 atoms): 105 s on 16 vCPUs (AMD EPYC).", "vdW-DF2 relaxation (65 atoms): 241 s on 8 vCPUs (AMD EPYC).", "vdW-DF2 single point (65 atoms): 127 s on 16 vCPUs (AMD EPYC).", "RPBE relaxation (65 atoms): 67 s on 8 vCPUs (AMD EPYC).", "RPBE single point (65 atoms): 109 s on 16 vCPUs (AMD EPYC)."]}